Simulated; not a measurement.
{"fragment": "MoOBr4", "formula": "MoOBr4", "face": "Mo₅Si₃(110)", "about": "Part of a network of reactions for the thermal atomic layer deposition of Mo5Si3 on itself. The slab was cut from the crystal at rev-vdW-DF2's lattice (a = 9.661, c = 4.905 Å), and is 6.8 Å thick, with its lowest 39% of atoms held and Si outermost. In rev-vdW-DF2 it had the lowest surface energy of 18 endings of 3 low-index faces that aren't polar, each in its smallest cell, at chemical potentials midway between those of the film's equilibria with its two neighbouring solids. In rev-vdW-DF2's tests of this slab with Cl, CO and an adatom, a finer k-mesh than the energies' moved an energy of adsorption by up to 0.01 eV (0.7%), a wider cell (where the site was the same) by 0.010 eV (0.5%), and more held layers by 0.11 eV (5.8%), where the percentages are of those energies' mean size.", "method": "Plane-wave PAW DFT. rev-vdW-DF2 made the structures and vibrations, from starts that learned potentials proposed, and r²SCAN+rVV10, optB88-vdW and RPBE are single points on those structures. optB88-vdW is close kin to rev-vdW-DF2, so their agreement shows little, and RPBE has no dispersion, so it binds large fragments too weakly. A star marks what is adsorbed. Each fragment is alone in its cell on a clean face, where a film that grows is crowded and rough. Energies are electronic, with no zero-point energy unless they say so. The slab is Mo30Si24, with its lowest 21 atoms held, in a cell of 1.01 nm² by 25 Å, with a dipole correction. Its k-mesh is 2×2 shifted for structures and 3×3 for energies, which are extrapolated from a Gaussian smearing of 0.2 eV. Each energy had a search for lower electronic states. rev-vdW-DF2's also tested for a magnet, and the other methods have spin only where it found one. Free molecules and solids were relaxed in rev-vdW-DF2 too, in cells and meshes of their own, and each method has one cutoff for them and the slab. Atoms count as bonded within 1.22 times the sum of their covalent radii plus 0.1 Å, and hollows of different stacking aren't told apart. Wavenumbers are with the slab held still, so by the reduced mass the stretch of a bond to one of its atoms is too low, by up to about half where that atom is much the lighter.", "search": "The learned potential PET-MAD relaxed 112 starts, which were made by docking it at random sites. It then tried 96 changes to the lowest. Another learned potential relaxed 144 more starts. DFT relaxed 5 of the proposed structures.", "known_errors": ["Against 9 binding energies of H, O and small molecules on Ru, Rh and Ir, derived from measurements, the mean absolute error was 0.33 eV (29% of the mean size) in rev-vdW-DF2, 0.49 (43%) in r²SCAN+rVV10, 0.33 (29%) in optB88-vdW and 0.29 (25%) in RPBE. In rev-vdW-DF2, all of them were too strong. RPBE's error is mostly that of NH₃ and two alkanes, which it binds too weakly or not at all. In rev-vdW-DF2, 7 differences between them of over 0.2 eV (0.61 on average) were 25% off, and 100% had the right sign. So rev-vdW-DF2 missed our pass mark (0.2 eV and 25%, with differences under 50% off and 85% right in sign). Trends between faces are barely tested. No measured case had a halogen, a precursor or a large ligand, or was on Mo or a compound.", "In all 26 whole reactions that were checked against tabulated enthalpies (of metal halides, carbonyls and RuO₄), all four methods put the way from the gaseous precursor to the film too far uphill, by a mean 1.6 to 1.9 eV a molecule (47% to 57% of the mean size). Their spread doesn't show this error, and how it's shared among the steps is unknown.", "A random 75 early fragments were searched again, about three times as hard and from another seed. In rev-vdW-DF2 that found a state over 0.1 eV lower (3% of a mean formation energy) in 6 of them, by at most 0.8 eV. The larger ones among them had had about 50 to 65 starts on PET-MAD, where later ones have 112."], "first_starts_that_became_something_else_on_PET-MAD": {"MoOBr2* + 2 Br*": 33, "MoOBr3* + Br*": 31, "MoBr3* + Br* + O*": 5, "MoBr4* + O*": 1, "others": 1}, "adsorption_energy_eV": {"reaction": "MoOBr4(g) → MoOBr4*", "rev-vdW-DF2": -3.86, "r²SCAN+rVV10": -4.22, "optB88-vdW": -3.76, "RPBE": -1.83, "range": "2.39 eV, 70% of their mean size (0.46 eV without RPBE)", "signs": "agree"}, "formation_energy_eV": {"reaction": "Mo(solid) + 4 HBr(g) + H2O(g) → MoOBr4* + 3 H2(g)", "rev-vdW-DF2": -4.9, "r²SCAN+rVV10": -5.17, "optB88-vdW": -5.17, "RPBE": -2.78, "range": "2.39 eV, 53% of their mean size (0.27 eV without RPBE)", "signs": "agree"}, "desorption": {"about": "Whole, by detailed balance with an ideal gas, assuming that every collision sticks with no barrier, on 15 sites a nm². It may react sooner. The adsorbate's atoms vibrate harmonically on a rigid slab, with imaginary modes and those under 50 cm⁻¹ raised to that, which understates the entropy of what is loosely bound.", "°C": [200, 300, 400], "rev-vdW-DF2_zero_point_change_on_adsorbing_eV": 0.02, "free_energy_of_adsorption_at_10_Pa_eV": {"rev-vdW-DF2": [-2.39, -2.1, -1.81], "r²SCAN+rVV10": [-2.75, -2.45, -2.16], "optB88-vdW": [-2.29, -1.99, -1.7], "RPBE": [-0.36, -0.07, 0.22]}, "log10_rate_constant_per_s": {"rev-vdW-DF2": [-21.9, -14.9, -10.0], "r²SCAN+rVV10": [-25.7, -18.0, -12.7], "optB88-vdW": [-20.8, -14.0, -9.2], "RPBE": [-0.3, 3.0, 5.2], "range": [25.4, 21.0, 17.9], "range_without_RPBE": [4.9, 4.0, 3.5]}}, "in_rev-vdW-DF2": {"bonded": "Mo to 3 Mo and 3 Si; Br to 1 Si; Br to 2 Mo (×2); O to 1 Si", "bonds_to_the_slab_Å": {"Mo1–Si(s)": [2.56, 2.63, 2.67], "Mo1–Mo(s)": [3.17, 3.34, 3.4], "Br3–Si(s)": [2.45], "Br4–Mo(s)": [2.62, 2.68], "Br5–Mo(s)": [2.6, 2.67], "O6–Si(s)": [1.65]}, "own_bonds_Å": {"Mo1–Br2": 2.55, "Mo1–Br3": 2.75, "Mo1–Br4": 2.73, "Mo1–Br5": 2.73, "Mo1–O6": 2.04}, "bader_charge_e": -1.87, "bader_charges_e": {"Mo1": 1.09, "Br2": -0.43, "Br3": -0.42, "Br4": -0.41, "Br5": -0.38, "O6": -1.32}, "work_function_eV": {"clean": 4.92, "with_it": 5.57}, "d_band_centre_of_the_bonded_atoms_when_clean_eV": -0.34, "largest_move_of_a_slab_atom_Å": 0.23, "wavenumbers_cm-1": "51 53 64 87 94 99 112 123 125 135 162 175 177 185 238 257 417 674", "poses_and_their_eV_above_it_on_the_structures_mesh": [["Mo to 3 Mo and 3 Si; Br to 1 Si; Br to 2 Mo (×2); O to 1 Si", 0.0], ["Mo to 2 Mo and 2 Si; Br to 1 Mo and 1 Si (×2); Br to 2 Mo; O to 2 Si", 0.65], ["Mo to 1 Mo and 2 Si; Br to 1 Si; Br to 2 Mo (×2); O to 2 Si", 0.67], ["Mo to 2 Mo and 1 Si; Br to 1 Si; Br to 2 Mo; Br to 1 Mo; O to 1 Mo and 1 Si", 0.78]], "structure_Å": "Mo1 0.00 0.00 1.20; Br2 0.34 0.61 3.65; Br3 -0.05 -2.46 2.42; Br4 2.69 -0.39 1.36; Br5 -0.71 2.63 1.30; O6 -1.98 -0.15 1.67; Mo(s) -0.71 -0.58 -2.02; Si(s) 0.97 1.14 -0.97; Mo(s) -1.77 1.93 -0.98; Mo(s) 1.89 -1.48 -0.88; Si(s) -2.37 -0.61 0.14; Si(s) -0.53 -2.22 0.03; Mo(s) 3.70 0.52 -0.95; Mo(s) 0.10 3.86 -0.93"}, "run_times": ["a search for a fragment's poses with the learned potential PET-MAD (60 atoms): 820 s on 16 vCPUs (Intel Xeon).", "relaxations with a learned potential, and not DFT (60 atoms): 26 s on one shared H100.", "rev-vdW-DF2 relaxation of a slab, 6 runs (54 to 60 atoms): 20 to 265 s each on 16 vCPUs (AMD EPYC, Intel Xeon).", "rev-vdW-DF2 single point on a slab, with a search for lower electronic states, 3 runs (54 to 60 atoms): 17 to 197 s each on 16 vCPUs (AMD EPYC, Intel Xeon).", "r²SCAN+rVV10 single point on a slab, with a search for lower electronic states, 2 runs (54 to 60 atoms): 51 to 165 s each on 16 vCPUs (AMD EPYC, Intel Xeon).", "optB88-vdW single point on a slab, with a search for lower electronic states, 2 runs (54 to 60 atoms): 27 to 41 s each on 16 vCPUs (AMD EPYC, Intel Xeon).", "RPBE single point on a slab, with a search for lower electronic states, 2 runs (54 to 60 atoms): 24 to 41 s each on 16 vCPUs (Intel Xeon).", "rev-vdW-DF2 force constants of an adsorbate by finite differences in the DFT code (60 atoms): 289 s on 16 vCPUs (AMD EPYC)."]}